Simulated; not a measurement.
{"subject": "Segregation of F as an interstitial to the Σ5 (310)[001] symmetric tilt boundary of TiN (rock salt)", "series": ["Guests as interstitials at the Σ5 (310)[001] symmetric tilt boundary of TiN (rock salt), in which the guest changes", "F as an interstitial at the grain boundaries of TiN (rock salt), in which the boundary changes"], "method": "Plane-wave PAW r²SCAN, at a cutoff of 570 eV, with no spin–orbit coupling, zero-point energy or entropy. The periodic cell has 152 sites and one guest for every 0.57 nm² of the boundary, 7.9 Å from its images. Its size is fixed, and its second boundary, whose atoms are held, is 13.4 Å away. The learned potential PET-MAD proposed forms at the boundary from 56 starts. r²SCAN relaxed 4 of those forms, mostly the likeliest to be lowest. The perfect crystal, in a cell of 128 sites, was searched likewise. Throughout, the perfect crystal included, the guest is an added atom. It may prefer another sort of site, which isn't compared here. A guest beside a vacancy wasn't tried, and a large one may lie lower there. Relaxations ran to 0.015 eV/Å, looser than the program's default, on 6 k-points with a Gaussian smearing of 0.25 eV. Each energy is a single point on 36 k-points, at a smearing of 0.15 eV, with a search for lower electronic states, extrapolated to no smearing. In those the program solves a few k-points and interpolates to the rest, which isn't its default, and the search's trials take a coarser mesh. The other cells' meshes are about as dense. The other methods are such single points on r²SCAN's lowest structures, scaled to their own volume of TiN: PBEsol (510 eV, lengths × 0.9931) and RPBE (510 eV, lengths × 1.01). Neighbours are an element's atoms up to 1.25 times as far as its nearest. A segregation energy is a form's energy less that of the guest's lowest form in the perfect crystal, so a negative one means that the boundary binds it. Whether the guest would dissolve or precipitate isn't tested.", "known_errors": "In our tests on 6 cases in conducting compounds, twice the area moved the lowest segregation energy by 0.03 eV on average (3% of the mean size, and at most 0.05 eV), and the change in the work of separation by 0.02 eV on average (2% of the mean size, and at most 0.03 eV). Harder searches on other potentials found a form over 0.05 eV lower, in the bulk or at the boundary, in 1 of 20 random cases, and on the faces in 1 of 20. The wider cells were of NiAl, RuAl and TiN, the searches were in those, ZrN and TaN, and neither had a silicide or an antisite. An added guest in a conducting compound has many forms. ", "lab_check": "Too few measurements could be compared to pass or fail our segregation energies in conducting compounds. Against the only one, a loosely measured free energy in NiAl, r²SCAN bound the guest too strongly, by 438% of the measured size.", "clean_boundary": {"method": "r²SCAN", "crystal": "rock salt", "sigma": 5, "disorientation_deg": 36.87, "energy_J_m2": 1.994, "excess_volume_A": 0.64, "work_of_separation_J_m2": 2.0, "roomiest_hole_radius_A": 2.1, "roomiest_hole_radius_in_the_bulk_A": 1.83, "repeat_in_coincidence_cells": 1, "found_by": "A search of 609 trials on interatomic potentials, ranked by the learned PET-MAD, varied the grains' slide, the boundary's number of atoms and its repeat, at the crystal's composition. r²SCAN relaxed the lowest candidates, and this is the lowest of those that ended soundly, or the simplest that ties with it. Another form lies within 3% of its energy."}, "in_the_perfect_crystal": [{"form": "interstitial", "r²SCAN": {"nearest_site_of_the_clean_cell_A": 1.83, "guest_to_neighbours_A": {"Ti": [1.97, 1.97, 1.97, 1.98], "N": [2.12, 2.12, 2.12, 2.12]}, "guest_Voronoi_volume_A3": 7.4, "largest_move_of_the_host_A": 0.29, "guest_Bader_charge_e": -0.77}}, {"form": "near a site of N, whose atom it has pushed into a hole", "r²SCAN": {"site_without_the_guest": {"neighbours": "6 Ti at a mean 2.12 Å", "Voronoi_volume_A3": 9.5}, "guest_off_that_site_A": 0.69, "guest_to_neighbours_A": {"Ti": [2.01, 2.01, 2.01], "N": [2.14, 2.49, 2.49, 2.49]}, "guest_Voronoi_volume_A3": 10.1, "largest_move_of_the_host_but_for_the_pushed_atom_A": 0.25, "guest_Bader_charge_e": -0.84, "above_the_lowest_eV": 0.27}}], "at_the_boundary": [{"form": "interstitial, 0.6 Å from the plane", "such_places_per_nm2": 7.06, "r²SCAN": {"nearest_site_of_the_clean_cell_A": 1.77, "guest_to_neighbours_A": {"Ti": [1.9, 2.0, 2.09], "N": [2.22, 2.44, 2.75, 2.75]}, "guest_Voronoi_volume_A3": 10.6, "largest_move_of_the_host_A": 0.37, "guest_Bader_charge_e": -0.8, "segregation_energy_eV": -5.39}}, {"form": "near a site of N, whose atom it has pushed into a hole, 1.9 Å from the plane", "such_places_per_nm2": 7.06, "r²SCAN": {"site_without_the_guest": {"neighbours": "6 Ti at a mean 2.16 Å", "Voronoi_volume_A3": 10.3}, "guest_off_that_site_A": 0.74, "guest_to_neighbours_A": {"Ti": [1.93, 2.07, 2.26], "N": [2.2, 2.56, 2.61, 2.71]}, "guest_Voronoi_volume_A3": 10.5, "largest_move_of_the_host_but_for_the_pushed_atom_A": 0.41, "guest_Bader_charge_e": -0.83, "segregation_energy_eV": -4.43}}, {"form": "on a site of N, whose atom it has pushed into a hole, 0.7 Å from the plane", "such_places_per_nm2": 7.06, "r²SCAN": {"site_without_the_guest": {"neighbours": "5 Ti at a mean 2.12 Å and 9 N at a mean 2.99 Å", "Voronoi_volume_A3": 11.2}, "guest_off_that_site_A": 0.31, "guest_to_neighbours_A": {"Ti": [2.2, 2.23, 2.24, 2.38, 2.61], "N": [2.57, 2.77, 2.78, 2.85, 2.87, 2.89, 3.04, 3.12]}, "guest_Voronoi_volume_A3": 12.9, "largest_move_of_the_host_but_for_the_pushed_atom_A": 0.41, "guest_Bader_charge_e": -0.87, "segregation_energy_eV": -4.08}}, {"form": "on a site of N, whose atom it has pushed into a hole, 2.1 Å from the plane", "such_places_per_nm2": 7.06, "r²SCAN": {"site_without_the_guest": {"neighbours": "5 Ti at a mean 2.08 Å", "Voronoi_volume_A3": 10.8}, "guest_to_neighbours_A": {"Ti": [2.15, 2.24, 2.26, 2.32], "N": [2.82, 2.89, 2.91, 2.91, 2.92, 2.92, 3.0, 3.05, 3.09, 3.09]}, "guest_Voronoi_volume_A3": 14.1, "largest_move_of_the_host_but_for_the_pushed_atom_A": 1.41, "guest_Bader_charge_e": -0.85, "segregation_energy_eV": -3.95}}], "lowest_form": {"segregation_energy_eV": {"r²SCAN": -5.39, "PBEsol": -5.22, "RPBE": -5.04}, "agreement": "The methods agree on the sign. In r²SCAN, PBEsol and RPBE the boundary binds the guest. They span 0.35 eV, or 6% of the largest."}, "cohesion": {"method": "The cell is parted at the weakest cut that was found for the clean boundary (others may be as weak) by 13 Å of vacuum, with a dipole correction, and relaxed. The change in the work of separation is the guest's energy on the faces less that in its lowest form at the boundary (Rice and Wang's measure), so a positive one strengthens it and a negative one embrittles it. This is ideal brittle parting, with no plasticity, and it matters only as far as the guest gathers there. r²SCAN relaxed 2 of the potential's forms on the faces.", "lab_check": "Too few measurements could be compared to pass or fail our changes to cohesion in conducting compounds. r²SCAN had the right sign for 0 of 2 guests that mechanical tests find to strengthen NiAl's boundaries, or for 2 of 2 with the guest left where the cut finds it. No other compound was checked.", "with_the_guest_in_its_lowest_form_on_or_just_under_either_face": {"form": "added, 0.5 Å beyond the outermost plane of a face that ends in N and Ti", "r²SCAN": {"guest_to_neighbours_A": {"Ti": [2.04, 2.05], "N": [2.75, 2.97, 2.97, 2.99, 2.99, 3.04]}, "largest_move_of_the_host_A": 0.15, "guest_Bader_charge_e": -0.78, "change_in_work_function_eV": 0.55, "segregation_energy_eV": -7.75}, "change_in_work_of_separation_eV_per_guest": {"r²SCAN": -2.36, "PBEsol": -2.49, "RPBE": -2.42}, "at_this_coverage": {"r²SCAN": {"J_m2": -0.67, "percent_of_the_clean_work": -33.4}}, "agreement": "The methods agree on the sign. In r²SCAN, PBEsol and RPBE it lowers the work of separation of the boundary. They span 0.13 eV, or 5% of the largest."}, "with_the_guest_left_where_that_cut_finds_it": "the same form"}, "structure": {"about": "The lowest form at the boundary, relaxed in r²SCAN, in Å, from the guest outwards. The boundary is normal to z.", "cell": [[4.232, 6.692, 0.0], [-4.232, 6.692, 0.0], [0.0, 0.0, 26.702]], "atoms": "F 0.00 0.00 0.00; Ti 0.00 -0.94 1.65; Ti 0.00 -1.42 -1.41; Ti 0.00 2.08 0.21; N 0.00 0.55 -2.15; N 0.00 1.24 2.11; N 2.11 -0.83 1.56; N -2.11 -0.83 1.56; N 0.00 -2.74 0.61; N 2.09 1.91 0.05; N -2.09 1.91 0.05; Ti 2.13 0.79 -1.69; Ti -2.13 0.79 -1.69; N 2.10 -1.47 -1.27; N -2.10 -1.47 -1.27; Ti 2.11 1.20 2.02; Ti -2.11 1.20 2.02; Ti 2.10 -2.56 0.46; Ti -2.10 -2.56 0.46; Ti 0.00 2.45 -2.82; N 0.00 -1.50 3.52; N 0.00 -2.18 -3.28; Ti 0.00 -0.17 -4.02; N 0.00 4.03 0.63; Ti 0.00 0.58 4.10; Ti 0.00 3.24 2.76; N 2.11 2.50 -2.75; N -2.11 2.50 -2.75; Ti 2.12 -1.51 3.50; Ti -2.12 -1.51 3.50; Ti 2.13 -2.17 -3.23; Ti -2.13 -2.17 -3.23; Ti 0.00 -3.51 2.74; N 2.13 -0.17 -3.96; N -2.13 -0.17 -3.96; N 2.12 0.53 4.09; N -2.12 0.53 4.09; N 2.12 3.20 2.73; N -2.12 3.20 2.73; Ti 0.00 -4.74 0.10; N 0.00 1.84 -4.69; Ti 0.00 -4.22 -2.79; N 0.00 2.54 4.77; Ti 0.00 5.28 -1.32; Ti 2.12 1.81 -4.71; Ti -2.12 1.81 -4.71; N 0.00 4.53 -3.22; Ti 2.12 2.51 4.79; Ti -2.12 2.51 4.79; Ti 0.00 -2.15 5.43; N 0.00 -5.49 2.00; Ti 0.00 -2.80 -5.28; Ti 0.00 5.84 1.58; N 0.00 -0.84 -6.01; N 0.00 -0.15 6.11; N 2.12 -2.16 5.47; N -2.12 -2.16 5.47; N 0.00 5.23 3.46; N 0.00 -4.16 4.77; N 0.00 -6.07 -1.79; N 2.12 -2.83 -5.30; N -2.12 -2.83 -5.30; Ti 2.12 -0.85 -6.01; Ti -2.12 -0.85 -6.01; Ti 2.11 -0.15 6.11; Ti -2.12 -0.15 6.11; Ti 0.00 3.89 -5.28; N 0.00 -4.85 -4.67; Ti 0.00 1.19 -6.66; Ti 0.00 1.85 6.79; Ti 0.00 4.54 5.42; N 2.12 1.16 -6.67; N -2.12 1.16 -6.67; N 2.12 1.87 6.76; N -2.12 1.87 6.76; Ti 0.00 -6.12 4.06; Ti 0.00 6.52 -3.94; N 0.00 3.18 -7.32; N 0.00 -2.84 7.46; N 0.00 -3.52 -7.32; Ti 0.00 -1.51 -7.99; Ti 0.00 -0.86 8.13; Ti 2.12 -2.82 7.43; Ti -2.12 -2.82 7.43; Ti 2.12 3.17 -7.32; Ti -2.12 3.17 -7.32; Ti 0.00 -4.84 6.79; N 0.00 5.87 -5.97; N 2.12 -1.50 -7.97; N -2.12 -1.50 -7.97; N 0.00 3.85 7.45; N 2.12 -0.83 8.12; N -2.12 -0.83 8.12; Ti 0.00 -5.51 -6.64; N 0.00 0.49 -8.67; N 0.00 1.19 8.75; Ti 2.12 0.52 -8.64; Ti -2.12 0.52 -8.64; N 0.00 6.54 6.10; Ti 2.12 1.21 8.72; Ti -2.12 1.21 8.72; Ti 0.00 5.18 -8.00; Ti 0.00 2.47 -9.35; N 2.12 2.50 -9.33; N -2.12 2.50 -9.33; Ti 0.00 3.19 9.48; Ti 0.00 5.83 8.13; Ti 0.00 -3.51 9.48; N 0.00 -2.17 -9.96; N 2.12 3.18 9.48; N -2.12 3.18 9.48; Ti 0.00 -4.22 -9.35; N 0.00 -1.50 10.18; N 0.00 -5.50 8.75; Ti 2.12 -2.15 -9.93; Ti -2.12 -2.15 -9.93; Ti 2.12 -1.48 10.18; Ti -2.12 -1.48 10.18; Ti 0.00 0.56 10.61; N 0.00 -6.20 -8.66; Ti 0.00 -0.17 -10.69; N 2.12 0.52 10.65; N -2.12 0.52 10.65; N 2.12 -0.17 -10.69; N -2.12 -0.17 -10.69; N 0.00 4.52 -9.96; N 0.00 5.19 10.17; N 0.00 1.84 -11.39; Ti 2.12 1.86 -11.39; Ti -2.12 1.86 -11.39; N 0.00 2.41 11.57; Ti 2.12 2.28 11.69; Ti -2.12 2.28 11.69; Ti 0.00 -2.80 -11.83; Ti 0.00 -6.14 10.61; Ti 0.00 -2.25 12.06; N 0.00 -4.28 11.57; N 0.00 -4.85 -11.39; N 2.12 -2.83 -11.87; N -2.12 -2.83 -11.87; Ti 0.00 3.90 -11.82; N 2.12 -2.21 12.10; N -2.12 -2.21 12.10; Ti 0.00 6.52 -10.69; N 0.00 -0.93 -12.78; Ti 0.00 4.44 12.06; Ti 2.12 -1.06 -12.90; Ti -2.12 -1.07 -12.90; Ti 0.00 1.09 -13.27; N 2.12 1.14 -13.31; N -2.12 1.14 -13.31; N 0.00 5.76 -12.78; Ti 0.00 -5.60 -13.27"}, "run_times": ["relaxations with the learned potential PET-MAD, which propose the guest's sites, 4 runs (128 to 152 atoms): 138 to 389 s each on 16 vCPUs (AMD EPYC).", "r²SCAN relaxation, 14 runs (128 to 153 atoms): 207 to 2,125 s each on 8 vCPUs (AMD EPYC 9755, Intel Xeon, Intel Xeon 6975P-C).", "r²SCAN single point, with a search for lower electronic states, in the DFT code, 7 runs (128 to 153 atoms): 33 to 65 s each on one H100.", "r²SCAN single point, with a search for lower electronic states, in the DFT code, 3 runs (129 to 152 atoms): 340 to 1,218 s each on 16 vCPUs (AMD EPYC, AMD EPYC 9755, Intel Xeon 6975P-C).", "PBEsol stresses of the perfect crystal, for its lattice, in the DFT code (2 atoms): 5 s on 16 vCPUs (AMD EPYC).", "PBEsol single point, with a search for lower electronic states, in the DFT code, 3 runs (128 to 153 atoms): 189 to 578 s each on 16 vCPUs (AMD EPYC, Intel Xeon, Intel Xeon 6975P-C).", "RPBE stresses of the perfect crystal, for its lattice, in the DFT code (2 atoms): 5 s on 16 vCPUs (AMD EPYC).", "RPBE single point, with a search for lower electronic states, in the DFT code, 4 runs (128 to 153 atoms): 168 to 789 s each on 16 vCPUs (AMD EPYC, AMD EPYC 9755, Intel Xeon 6975P-C).", "PBEsol single point, with a search for lower electronic states, in the DFT code, 3 runs (152 to 153 atoms): 28 to 33 s each on one H100.", "RPBE single point, with a search for lower electronic states, in the DFT code, 2 runs (152 to 153 atoms): 33 to 41 s each on one H100."]}